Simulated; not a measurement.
{"formula": "NaSmSe2", "space_group": "R-3m", "property": "self-trapping of a carrier as a small polaron", "of": {"carrier": "hole"}, "method": {"name": "r²SCAN+rVV10 supercell at one k-point, searched from several distortions in PBEsol, with the carrier's self-interaction avoided by taking its energy from an orbital of the distorted, neutral cell and its forces from a run with a twentieth of it, and corrected for the cell's size", "program": "VASP 6.6.1, with our DFT code for the permittivities, and pydefect 0.10.1 for the correction", "known_error": "In 34 cases in oxides and halides, of which only three were free holes, it agreed with measurement on whether a carrier traps itself."}, "notes": ["The remaining notes are on the crystal's structure and ground state.", "Sm is calculated as trivalent, with its 4f electrons held in the core, so their moment and levels are left out. Its PAW file is pslibrary's, regenerated with an added f projector that was set by agreement with VASP.", "Sm's empty 4f level may really lie below the conduction band, and narrow the gap.", "The gap in r²SCAN+rVV10 is usually too narrow, unless a real 4f level lies inside it."], "structure": {"cell": {"a": 4.191, "c": 20.617}, "sites": [["Na", "3a", 0, 0, 0], ["Sm", "3b", 0, 0, 0.5], ["Se", "6c", 0, 0, 0.2458]], "relaxed_in": "r²SCAN+rVV10", "starting_structure": "a calculated one from the Materials Project"}, "values": {"trapping_energy_eV": 0.0}, "ground_state": {"method": "r²SCAN+rVV10", "program": "our DFT code", "energy_above_hull_meV_per_atom": 0, "magnetic_order_without_4f_moments": "none"}, "notes_on_the_results": {"notes": ["The supercell has 48 atoms, and its images lie 11.1 Å apart. In that cell, at one mean-value k-point, away from Γ, VASP relaxed three starting distortions with PBEsol, and then with r²SCAN+rVV10 the lowest that stayed localised and the likeliest that didn't. In r²SCAN+rVV10, at that k-point, the undistorted cell's highest filled orbital is 98% on Se, counting only what lies within spheres about the atoms.", "No self-trapped hole was found. Held on a pair of Se that were 4.08 Å apart, it costs 0.22 eV more than a free hole at the valence-band top, and is on the verge of spreading out. So the trapping energy is given as 0. A large polaron, wider than the cell, isn't ruled out.", "A starting distortion around a single atom was calculated for Se, and for no other element. The 4f shell of Sm is frozen, so the hole can't go into it here. If it does in the real crystal, it is trapped more deeply.", "The remaining notes are on the crystal's structure and ground state.", "An estimate puts this formula's other structure higher. It rests on a stored DFT result in VASP's r²SCAN+rVV10, shifted by a fit to the scale of our DFT code's r²SCAN+rVV10. Only the shift depends on a structure that a learned potential relaxed."]}, "run_times": {"this_property": ["Our DFT code, r²SCAN single point, 2 runs (4 atoms): 6 s (108 k-points) and 8 s (392 k-points) on 4 vCPUs (AMD EPYC).", "Our DFT code, r²SCAN single point with band energies, 2 runs (4 atoms, 108 k-points): 6 s (bands at 9 k-points) and 9 s (bands at 68 k-points) on 4 vCPUs (AMD EPYC).", "Our DFT code, r²SCAN DFPT Γ-point phonons, permittivity and Born charges with their ground state (4 atoms, 196 k-points, 256-point k-mesh for the field's response in a reduced basis, 1,944-point k-mesh for the sum of the electric susceptibility): 4.8 min on 4 vCPUs (AMD EPYC).", "pydefect, finite-size charge corrections, 4 runs: 2 to 4 s each on 4 vCPUs (AMD EPYC), summing to 12 s."]}}